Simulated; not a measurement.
{"formula": "LiSrCoF6", "space_group": "P2_1/c", "property": "Bader charges", "method": {"name": "r²SCAN+U (U = 2.3 eV on Co), with Bader's analysis of the density", "program": "our DFT code", "known_error": "In our tests on over 100 crystals, our DFT code's and VASP's mean charges of an element differed by 0.01 e in the median, and by about 0.3 e at most, in perchlorates, where our DFT code's match a calculation with all the electrons."}, "notes": ["Sites are numbered by element in the order of the structure's list, and are given only where an element's atoms differ by 0.05 e or more.", "A Bader charge is not an oxidation state: in a salt it's usually smaller, and in an alloy it also counts how the atoms share the space.", "Our own script averages the atoms' charges, and gives any maximum of the density on a bond between two like atoms of a non-metal or metalloid to those atoms.", "The remaining notes are on the crystal's structure and ground state.", "In our tests on five chlorides and bromides, the gap in r²SCAN with a U was up to 1.5 eV too narrow. We have tested no fluoride, whose gap may be several eV too narrow.", "r²SCAN+U can choose the wrong magnetic order, or give one to a crystal that really has none."], "caution": "The crystal's structure or ground state is in some doubt; see the notes after the results.", "structure": {"cell": {"a": 5.317, "b": 8.605, "c": 10.236, "beta": 93.13}, "sites": [["Li", "4e", 0.2085, 0.0793, 0.2525], ["Sr", "4e", 0.2514, 0.7, 0.501], ["Co", "4e", 0.2934, 0.0825, 0.7415], ["F", "4e", 0.0228, 0.0443, 0.863], ["F", "4e", 0.1127, 0.2334, 0.6364], ["F", "4e", 0.1376, 0.5833, 0.1529], ["F", "4e", 0.3842, 0.2439, 0.3476], ["F", "4e", 0.4081, 0.5965, 0.8547], ["F", "4e", 0.5137, 0.5358, 0.3646]], "relaxed_in": "r²SCAN+U (U = 2.3 eV on Co)", "starting_structure": "a measured one from the Crystallography Open Database"}, "values": {"mean_charges_e": {"Li": 0.92, "Sr": 1.75, "Co": 1.99, "F": -0.78}, "charges_of_unlike_sites_e": {"F1": -0.81, "F2": -0.78, "F3": -0.75, "F4": -0.76, "F5": -0.78, "F6": -0.8}, "mean_basin_volumes_Å3": {"Li": 2.9, "Sr": 16.7, "Co": 7.2, "F": 14.9}}, "ground_state": {"method": "r²SCAN+U", "program": "our DFT code", "energy_above_hull_meV_per_atom": 0, "magnetic_order": "antiferromagnetic", "kind_of_order_is_decided_in_this_method": false}, "notes_on_the_results": {"notes": ["The remaining notes are on the crystal's structure and ground state.", "The magnetic order is undecided, since the lowest states are too close to rank with confidence."]}, "run_times": {"this_property": ["Our DFT code, r²SCAN+U single point with Bader charges (72 atoms, 48 k-points, spin-polarised): 4.9 min on 16 vCPUs (AMD EPYC)."]}}